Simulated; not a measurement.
{"formula": "V4MoSe10", "space_group": "R3m", "property": "refractive index and optical absorption", "method": {"name": "r²SCAN+rVV10 by independent particles, moved to HSE06's gap, without excitons, local fields, phonons or spin–orbit coupling", "program": "dft", "known_error": "We have no test on magnets, and in our tests on 54 other crystals with direct gaps over 1.2 eV, it missed the refractive index measured below the gap by 3% on average."}, "notes": ["In a magnet one shift for all transitions is crude, and those within an ion's own shell, which colour many such crystals, are missing. Local fields would lower the index and the absorption most for light polarised perpendicular to its layers. In our tests on four layered semiconductors, that index less the one within the layers was 0.2 to 0.6 too high, so a large birefringence may be half the real one, and a small one many times too small or of the wrong sign.", "HSE06 can open a false gap in a magnetic chalcogenide, pnictide or intermetallic compound of V, Cr, Fe, Co or Ni that is really a metal, or make a real gap far too wide: in one of our tests three times the measured one.", "The onsets share the error of HSE06's gap. In our tests on 44 magnetic insulators of 3d metals, HSE06 missed the measured gap, mostly an edge of absorption, by 0.7 eV on average, and was usually too wide.", "Coordinates of k are in the reciprocal axes of the conventional cell.", "The remaining notes are on the crystal's structure and ground state.", "r²SCAN+rVV10 can choose the wrong magnetic order, or give one to a crystal that really has none."], "caution": "The crystal's structure or ground state is in some doubt; see the notes after the results.", "values": {"refractive_index_at_long_wavelengths": 3.95, "electronic_permittivity": 15.6, "refractive_index_at_589_nm": 3.85, "refractive_index_at_589_nm_by_polarisation": {"across c": 4.14, "along c": 3.21}, "birefringence_at_long_wavelengths": 0.862, "birefringence_at_589_nm": 0.926, "abbe_number": null, "onset_of_direct_absorption_at_1_per_μm_eV": 0.73, "onset_above_band_gap_eV": 0.45, "onset_of_direct_absorption_at_10_per_μm_eV": 1.41, "direct_absorption_at_589_nm_per_μm": 35, "efficiency_of_an_ideal_solar_cell_0.5_μm_thick_by_direct_absorption_percent": 3.5}, "structure": {"cell": {"a": 3.329, "c": 96.254}, "sites": [["V", "3a", 0, 0, 0], ["V", "3a", 0, 0, 0.2004], ["V", "3a", 0, 0, 0.3998], ["V", "3a", 0, 0, 0.6002], ["Mo", "3a", 0, 0, 0.8003], ["Se", "3a", 0, 0, 0.05], ["Se", "3a", 0, 0, 0.0829], ["Se", "3a", 0, 0, 0.2505], ["Se", "3a", 0, 0, 0.2834], ["Se", "3a", 0, 0, 0.4498], ["Se", "3a", 0, 0, 0.4841], ["Se", "3a", 0, 0, 0.6502], ["Se", "3a", 0, 0, 0.6831], ["Se", "3a", 0, 0, 0.8507], ["Se", "3a", 0, 0, 0.8836]], "relaxed_in": "r²SCAN+rVV10", "starting_structure": "a guess, made by putting other elements into another crystal's structure, and relaxing or resizing it with learned potentials"}, "ground_state": {"method": "r²SCAN+rVV10", "program": "dft", "energy_above_hull_meV_per_atom": 5, "magnetic_order": "ferrimagnetic", "kind_of_order_is_decided_in_this_method": false}, "notes_on_the_results": {"notes": ["Every transition is moved up by 0.09 eV, which makes the least direct gap 0.48 eV, as in HSE06. The band gap in HSE06 is 0.28 eV, and without phonons nothing is absorbed between the two.", "The transition across r²SCAN+rVV10's least direct gap, at a point near k = (0.33, 0.33, 0), is forbidden or nearly so: its Kane energy 2|p|²/m is under 0.01 eV. The first transition at that point whose mean Kane energy is 1 eV or more lies 0.27 eV higher.", "Some polarisation reaches 1 per μm at 0.72 eV, and at 1.33 eV all of them do, a spread of 0.61 eV. By axis, it is first reached at 0.72 eV across c and 1.33 eV along c.", "Up to 7 eV, the mean ε₂, smoothed by 0.1 eV, has a peak of 17 at 3.7 eV.", "Light of 589 nm lies above the direct gap, so the index there is the real part of a complex one, which we haven't tested and which can change fast with the wavelength. The mean index doesn't rise from 656 nm to 486, where it is 4.22 and 3.70, so it has no Abbe number.", "Sunlight (AM1.5G) offers 69.0 mA/cm² above the band gap of 0.28 eV, of which a film 500 nm thick on a mirror, with no reflection at its front, absorbs 59.1 by direct transitions. With only the radiative loss of a perfect absorber with that gap, a film's efficiency would be 3.5%.", "The remaining notes are on the crystal's structure and ground state.", "The magnetic order is undecided, since the lowest states are too close to rank with confidence. Its opposed V moments are equal, as in an antiferromagnet, and it counts as ferrimagnetic only because no symmetry relates their sites.", "Calculated moments can open a gap as narrow as this crystal's in one that is really a metal, as r²SCAN's do in TaSe₂, though a real gap may also be wider."]}, "run_times": {"this_property": ["HSE06 single point with band energies, 3 runs (15 atoms, 49 k-points, spin-polarised): from 2.6 min (bands at 5 k-points) to 5.3 min (bands at 7 k-points) on 16 vCPUs (AMD EPYC), summing to 12 min.", "PBEsol+U single point (15 atoms, 25 k-points, spin-polarised): 91 s on 4 vCPUs (AMD EPYC).", "PBEsol+U search for the lowest filling of the orbitals (15 atoms, 25 k-points, spin-polarised, light settings): 24 min on 4 vCPUs (AMD EPYC).", "PBEsol+U single point (15 atoms, 25 k-points, spin-polarised): 34 s on 4 vCPUs (AMD EPYC).", "r²SCAN+rVV10 single point with independent-particle optics (15 atoms, 512 k-points, 198 bands, k·p interpolation between the k-points, spin-polarised): 2.2 min on 16 vCPUs (AMD EPYC).", "r²SCAN+rVV10 single point with independent-particle optics (15 atoms, 512 k-points, 1 k-point for the optics, 44 empty bands, spin-polarised): 3.2 min on 16 vCPUs (Intel Xeon).", "Together these used 6.3 vCPU-hours."]}}